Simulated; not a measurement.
{"formula": "Mg4Ag2Ga3", "space_group": "C2/m", "property": "electric field gradients and quadrupole couplings", "method": {"name": "r²SCAN", "program": "dft", "known_error": "In our tests on 74 crystals, 83 quadrupole couplings of various elements lay typically 10% from the measured ones, and within 25% four times in five, though small ones can be far off."}, "notes": ["The gradients are for atoms at rest. Vzz is the tensor's principal value of largest size. A coupling is the size of eQVzz/h, for the isotope's tabulated quadrupole moment Q (Stone, IAEA, INDC(NDS)-0833, 2021). A site's number counts its element's sites in the structure's order."], "caution": "Some of these results are doubtful; see the notes after them.", "values": {"sites": {"Mg1": {"Vzz_1e21_V_per_m2": 0.14, "asymmetry": 0.79, "isotope": "25Mg", "quadrupole_coupling_size_MHz": 0.666, "highest_NQR_line_MHz": 0.182}, "Mg2": {"Vzz_1e21_V_per_m2": 0.45, "asymmetry": 0.71, "isotope": "25Mg", "quadrupole_coupling_size_MHz": 2.16, "highest_NQR_line_MHz": 0.6}, "Ag": {"Vzz_1e21_V_per_m2": -1.61, "asymmetry": 0.89}, "Ga1": {"Vzz_1e21_V_per_m2": 2.12, "asymmetry": 0.69, "Vzz_axis": "at 58° to its shortest bond (to Mg)", "isotope": "69Ga", "quadrupole_coupling_size_MHz": 8.78, "highest_NQR_line_MHz": 4.73}, "Ga2": {"Vzz_1e21_V_per_m2": -2.96, "asymmetry": 0.86, "Vzz_axis": "at 38° to its shortest bond (to Ga)", "isotope": "69Ga", "quadrupole_coupling_size_MHz": 12.2, "highest_NQR_line_MHz": 6.82}}}, "structure": {"cell": {"a": 9.013, "b": 4.336, "c": 8.651, "beta": 103.7}, "sites": [["Mg", "4i", 0.0255, 0, 0.3301], ["Mg", "4i", 0.3444, 0, 0.104], ["Ag", "4i", 0.3036, 0, 0.7591], ["Ga", "2a", 0, 0, 0], ["Ga", "4i", 0.35, 0, 0.4438]], "relaxed_in": "r²SCAN", "starting_structure": "a calculated one from the Alexandria database"}, "ground_state": {"method": "r²SCAN", "program": "dft", "energy_above_hull_meV_per_atom": 78, "magnetic_order": "none"}, "notes_on_the_results": {"notes": ["By Löwdin's projections, Ga1's p orbital along the axis of Vzz holds 1.10 electrons, and the two across it 1.16 each on average; Ga2's p orbital along the axis of Vzz holds 1.03 electrons, and the two across it 0.93 each on average. These counts move charge from anions to cations, so they compare only between sites with like neighbours, and to about 0.03 electron. In our tests an imbalance of under 0.2 electron followed the gradient poorly.", "At Mg1, Mg2 and Ag, a coarser mesh of k-points may change the gradient by up to a quarter, or by 0.04 × 10²¹ V/m² where it is small.", "Where the asymmetry is near 1, Vzz's sign and axis say little."]}, "run_times": {"this_property": ["r²SCAN single point with electric field gradients, 2 runs (9 atoms): 17 s (1,296 k-points) and 22 s (2,400 k-points) on 16 vCPUs.", "r²SCAN single point (9 atoms, 576 k-points): 12 s on 16 vCPUs (AMD EPYC).", "Together these used 14 vCPU-minutes."]}}